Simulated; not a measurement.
{"formula": "PdIrO4", "space_group": "I4_1md", "property": "Bader charges", "method": {"name": "r²SCAN, with Bader's analysis of the density", "program": "our DFT code", "known_error": "In our tests on over 100 crystals, our DFT code's and VASP's mean charges of an element differed by 0.01 e in the median, and by about 0.3 e at most, in perchlorates, where our DFT code's match a calculation with all the electrons."}, "notes": ["A Bader charge is not an oxidation state: in a salt it's usually smaller, and in an alloy it also counts how the atoms share the space.", "Our own script averages the atoms' charges, and gives any maximum of the density on a bond between two like atoms of a non-metal or metalloid to those atoms.", "Electrons between the atoms, as in an electride, count as an atom's unless the density has a maximum there.", "The values leave out spin–orbit coupling.", "The remaining notes are on the crystal's structure and ground state.", "Without a U, r²SCAN can turn an insulating oxide or halide with moments into a metal.", "r²SCAN can give a metal moments that are too large, or that the real one lacks, and can choose the wrong order."], "caution": "The crystal's structure or ground state is in some doubt; see the notes after the results.", "values": {"mean_charges_e": {"Pd": 1.49, "Ir": 1.99, "O": -0.87}, "mean_basin_volumes_Å3": {"Pd": 11.3, "Ir": 11.7, "O": 10.4}}, "structure": {"cell": {"a": 6.399, "c": 6.299}, "sites": [["Pd", "4a", 0, 0, 0], ["Ir", "4a", 0, 0, 0.4983], ["O", "8b", 0, 0.1898, 0.2525], ["O", "8b", 0, 0.1982, 0.7433]], "relaxed_in": "r²SCAN", "starting_structure": "a calculated one from the Alexandria database"}, "ground_state": {"method": "r²SCAN", "program": "our DFT code", "energy_above_hull_meV_per_atom": 16, "magnetic_order": "antiferromagnetic"}, "notes_on_the_results": {"notes": ["The remaining notes are on the crystal's structure and ground state.", "The crystal lies 16 meV per atom above another structure of this formula, one from our own calculations in space group P2/m."]}, "run_times": {"this_property": ["Our DFT code, r²SCAN single point with Bader charges (12 atoms, 9×9×9 k-mesh, spin-polarised): 60 s on 16 vCPUs (AMD EPYC)."]}}